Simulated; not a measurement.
{"formula": "Ce3Pd20Ge6", "space_group": "Fm-3m", "property": "orbital make-up of the electronic states", "method": {"name": "r²SCAN, with Löwdin's projections of the states", "program": "our DFT code", "known_error": "In our tests on 61 crystals, our DFT code and VASP agreed within 0.05 eV on a centre and 1 point on a share nine times in ten, but another choice of orbitals often changes a share by 10 to 60% of itself, and typically moves a centre by 0.1 eV, or by 0.3 for an early metal's d and 0.7 for a metal's p."}, "notes": ["Our DFT code projects the states on free atoms' orbitals, made orthogonal by Löwdin's method, and our own script averages over energy, so counts and shares are approximate.", "A shell's centre is the mean energy of the middle 80% of its filled states, over all its element's atoms, and its marks are the means around their 10% and 90% points. Its count includes its share of the bonds, so a formally empty shell has one too.", "Energies are from the Fermi level, and states are counted down to −12 eV, or −17 for Ce 5d, Ge 4s and Ge 4p. A shell may have gaps between its marks, so its centre is a mean and needn't be a level. Weight in a distant band can pull a mark far out, and the centre too.", "Densities of states are of both spins, and are converged to about 5%, except beside narrow peaks and in dips. Those at the Fermi level are averaged over about 0.1 eV, so beside a steep edge they take in its tail.", "The rest of the states lies in shells that aren't named, such as most elements' outer s, or in no orbital, as between the atoms. Most metals' empty p shells aren't projected on, so their neighbours' counts and shares take in part of that weight.", "The d shell of Ce is wide enough to take in part of the neighbours' states, so its weight in the filled states and at the Fermi level can be too high.", "These states are calculated without spin–orbit coupling, which would split Ce 4f.", "The remaining notes are on the crystal's structure and ground state.", "r²SCAN leaves the 4f electron of trivalent Ce at the Fermi level, which can make an insulator a metal. A partly filled 4f shell has several states in r²SCAN, and a calculation can end in one that is up to 0.1 eV per atom above the lowest.", "r²SCAN can give a metal moments that are too large, or that the real one lacks, and can choose the wrong order."], "values": {"filled_shells": {"Ce 5d": {"electrons_per_atom": 2.0, "centre_eV": -3.04, "lower_mark_eV": -5.6, "upper_mark_eV": -0.5}, "Ce 4f": {"electrons_per_atom": 1.2, "centre_eV": -0.52, "lower_mark_eV": -3.0, "upper_mark_eV": -0.1}, "Pd 4d": {"electrons_per_atom": 9.3, "centre_eV": -3.12, "lower_mark_eV": -4.9, "upper_mark_eV": -1.5}, "Ge 4s": {"electrons_per_atom": 1.3, "centre_eV": -9.96, "lower_mark_eV": -10.8, "upper_mark_eV": -4.9}, "Ge 4p": {"electrons_per_atom": 2.8, "centre_eV": -4.16, "lower_mark_eV": -6.0, "upper_mark_eV": -0.7}}, "states_at_the_fermi_level_per_eV_per_atom": 0.49, "mean_states_per_eV_per_atom_in_ranges_from_the_fermi_level": {"−1.5 to 0 eV": 0.62, "−0.3 to 0 eV": 0.68, "0 to 0.3 eV": 0.31, "0 to 1.5 eV": 0.78}, "shares_at_the_fermi_level_percent": {"Ce 4f": 33, "Pd 4d": 27, "Ge 4p": 16, "Ce 5d": 8, "Ge 4s": 1, "the rest": 14}, "states_at_the_fermi_level_per_eV_per_atom_of_its_element": {"Ce 5d": 0.4, "Ce 4f": 1.57, "Pd 4d": 0.19, "Ge 4s": 0.026, "Ge 4p": 0.39}}, "structure": {"cell": {"a": 12.491}, "sites": [["Ce", "4a", 0, 0, 0], ["Ce", "8c", 0.25, 0.25, 0.25], ["Pd", "32f", 0.383, 0.383, 0.383], ["Pd", "48h", 0, 0.1742, 0.1742], ["Ge", "24e", 0.2676, 0, 0]], "relaxed_in": "r²SCAN", "starting_structure": "a calculated one from the Materials Project"}, "ground_state": {"method": "r²SCAN", "program": "our DFT code", "energy_above_hull_meV_per_atom": 0, "magnetic_order": "antiferromagnetic"}, "notes_on_the_results": {"notes": ["Within 1.5 eV of the Fermi level the density of states, per eV and atom and averaged over about 0.1 eV, is highest (2.85) at the upper end of that range. Within 1.5 eV of the Fermi level it is lowest (0.27) at +0.15 eV."]}, "run_times": {"this_property": ["Our DFT code, r²SCAN single point with density of states, 2 runs (58 atoms, 384-point k-mesh for the density of states, spin-polarised): 36 min (48 k-points) and 2.0 h (180 k-points) on 16 vCPUs."]}}